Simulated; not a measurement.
{"formula": "MgZnO2", "space_group": "Pmc2_1", "property": "point defect", "of": {"defect": "interstitial Zn"}, "method": {"name": "HSE06 supercell at one k-point, with the atoms relaxed from where r²SCAN left them after a search in PBEsol, and corrected for its size, with r²SCAN's changes of energy in a larger supercell of 160 atoms", "program": "VASP 6.6.1, with our DFT code for the band gap and the permittivities, and pydefect 0.10.1 for the correction", "known_error": "This sort of defect wasn't checked systematically, but donors' levels deeper than 0.1 eV were 0.3 eV from measured ones on average, and anion vacancies' 0.5 eV; those tests had no larger supercell and no relaxation in the hybrid."}, "notes": ["Charges from +2 to 0 were calculated, in a supercell of 64 atoms whose images lie 10.0 Å apart. There, at one mean-value k-point, away from Γ, VASP relaxed 15 defect structures with PBEsol, and then, with r²SCAN, the best at each charge that the defect held. A relaxation stops, often at its first step in the second functional, once it is predicted to gain under 4 meV more in the first or 8 meV in the second, and that gain is counted. One that runs out of steps may have up to 50 meV left. The size correction (after Kumagai and Oba) uses a static permittivity of 6.5 to 7.7 by axis.", "Each charge's spin was chosen in PBEsol, at a k-point that splits degenerate levels, so a higher one may be the true one. Only its likeliest places were calculated, so a lower one may have been missed. Only the nearest neighbours are listed, so longer bonds may be left out.", "The remaining notes are on the crystal's structure and ground state.", "The gap in r²SCAN is typically 20 to 30% too narrow, by our tests."], "caution": "Some of these results are doubtful; see the notes after them.", "values": {"host_band_gap_eV": 3.86, "stable_charges": [2, 1, 0], "further_charges_may_be_stable": true, "transition_levels": [{"charges": "+2/+1", "above_valence_band_eV": 3.37, "below_conduction_band_eV": 0.49}, {"charges": "+1/0", "above_valence_band_eV": null, "below_conduction_band_eV": null}]}, "structure": {"cell": {"a": 3.265, "b": 5.614, "c": 5.153}, "sites": [["Mg", "2a", 0, 0.1706, 0], ["Zn", "2b", 0.5, 0.3329, 0.5002], ["O", "2a", 0, 0.1638, 0.6163], ["O", "2b", 0.5, 0.3324, 0.1146]], "relaxed_in": "r²SCAN", "starting_structure": "an ordered model of a disordered alloy, made by putting other elements into a structure from the Materials Project or the Crystallography Open Database and relaxing it with the learned potential PET-OMat"}, "ground_state": {"method": "r²SCAN", "program": "our DFT code", "energy_above_hull_meV_per_atom": 51, "magnetic_order": "none"}, "notes_on_the_results": {"notes": ["VASP then relaxed the perfect cell and three of the defect's structures in HSE06, on the same lattice. The perfect cell's atoms moved by up to 0.01 Å, which gained 0.00 eV, and the defect's structures were given the same moves beforehand. The valence-band top is the perfect cell's highest level, moved by r²SCAN's step from its k-point to the true top, and the gap of 3.9 eV is HSE06's by our DFT code.", "With r²SCAN, VASP also relaxed the states that are stable or nearly so in a larger supercell, of 160 atoms whose images lie 13.1 Å apart, and corrected them likewise. That changed their energies by −0.05 eV at +2, −0.17 eV at +1 and −0.04 eV at 0. HSE06 wasn't run in that cell, and its energies at those charges are given the same changes.", "As the Fermi level rises through the gap, the defect's charge goes from +2 to +1, then 0. (+2/+1) lies 3.37 eV above the valence-band top and 0.49 eV below the conduction-band bottom. (+1/0) isn't settled: at a charge of 0, a further electron may well be held like the one before it, but this method can't show by how much. It isn't known whether the defect can turn negative.", "Counting from the valence-band top, the study from r²SCAN's energies, in the same gap, has (+2/0) at 3.53 eV.", "At a charge of +2, it has 6 O at 2.03 to 2.32 Å, 1 Mg at 2.42 Å and 2 Zn at 2.42 Å. At a charge of +1, with one unpaired electron, it has 6 O at 2.01 to 2.42 Å, 1 Mg at 2.43 Å and 2 Zn at 2.43 Å.", "At a charge of 0 it can rearrange, but the best such structure that was found misses being stable by 0.09 eV where it comes nearest: it has 3 O at 1.98 to 2.11 Å and 1 Zn at 2.22 Å, and one Zn atom has moved 1.0 Å away from it.", "The defect's own relaxation in HSE06 gained 0.01 eV at +2, 0.01 eV at +1 and 0.02 eV at 0. At a charge of +1 a carrier has a wide orbital, which in so small a cell gains up to 0.17 eV too much by exchange with itself, so it may be bound that much less.", "The following capture's numbers are only for information, and aren't settled, since a carrier has a wide orbital, which so small a cell confines. At a charge of +1 the defect can capture a hole from the valence-band top, which frees 3.37 eV. The atoms then move, by 0.9 amu^½ Å in mass-weighted distance, and give 0.30 eV to phonons, so the emission peaks at 3.07 eV. Of that relaxation, 0.27 eV is the correction for the cell's size, mostly for the ions' polarisation beyond it. The motion and its forces are only those within the cell. They relax too little within the cell for the phonons' energy to be told from noise, but by a classical estimate the band is 0.29 eV wide at half its height at 300 K. As it came, that energy is 62 meV, for a Huang–Rhys factor of 4.9, which is only for information. The two states' parabolas cross 7.8 eV up, which is the classical barrier to capture without light. Any error in HSE06's gap passes into these energies.", "These further numbers aren't settled. By HSE06's own states, at +2, +1 and 0, (+1/0) lies 0.01 eV inside the conduction band. The energy of so spread an electron depends on the cell. At its one k-point, the perfect crystal's lowest empty level lies 0.86 eV above the conduction-band bottom, and the electron gains up to 0.17 eV by exchange with itself.", "HSE06 often makes so wide a gap too narrow, by a few tenths of an eV or, in the widest, by over 2 eV, so levels may lie further from one edge or both than is given, and one just inside the true gap may be missed.", "Another form of this crystal is 1 meV per atom lower, so this one may be unstable to a distortion that this supercell can't hold."]}, "run_times": {"this_property": ["Our DFT code, r²SCAN single point (8 atoms, 90 k-points): 12 s on 4 vCPUs (Intel Xeon).", "Our DFT code, HSE06 single point with band energies (8 atoms, 108 k-points, bands at 4 k-points): 38 s on 16 vCPUs (AMD EPYC).", "Our DFT code, r²SCAN single point with band energies (8 atoms, 250 k-points, bands at 4 k-points): 14 s on 4 vCPUs (Intel Xeon).", "Our DFT code, r²SCAN DFPT Γ-point phonons, permittivity and Born charges with their ground state (8 atoms, 160 k-points, further k-points of its own for the field's response): 16 s on 16 vCPUs (AMD EPYC).", "pydefect, finite-size charge corrections, 17 runs: 2 to 4 s each on 4 vCPUs (AMD EPYC), summing to 42 s.", "Its runs, timed or not, include those on the perfect crystal, and the semilocal search for the defect's structures."]}}